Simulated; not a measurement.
{"film": "amorphous In–Sn oxide (In:Sn = 9:1)", "defect": "one added H", "series": "Added H atoms in amorphous In–Sn oxide (In:Sn = 9:1), from site to site", "method": "Plane-wave PAW DFT in our DFT code, at the one k-point (¼, ¼, ¼) and at the film's own fixed lattice. r²SCAN found the structures, with the middle of a smooth cutoff at 330 eV in the searches and then at 540 eV. HSE06, DD-PBE0 and HISS are single points at those structures, at 510 eV. DD-PBE0 has 1/ε∞ = 0.242 of exact exchange, by the film's calculated ε∞, and HISS is a double range-separated hybrid. An even number of electrons was relaxed without spin, and then tested for a lower magnetic state in r²SCAN, but in the hybrids only at saddles with a narrow gap. \"HSE06, relaxed\" is no single point, but has each structure converged again in HSE06. At each charge DFT relaxed starting structures about the site, and for a full shell that stayed there a learned potential proposed more. The lowest form at the site was taken, which needn't be the lowest in the cell. Where hops were searched, it then settled, step by step, into any lower minimum that it reaches with its electrons kept, either over less than 0.2 eV or, if that minimum is no hop away, by a way no higher than its lowest hop. Values are for the settled form unless they say otherwise. H was searched throughout one sphere, of radius 3.5 Å about an O, so its forms lie at different places. At +1 it's a hydroxyl. At −1 it was searched as H⁻ on metal, and separately as a hydroxyl beside two electrons that metals trap within 4.2 Å of the H, and a level takes the lower of those in each method unless it says otherwise. That second search mostly began by drawing two metals together as the O between them made way, or by making room for a lone pair on any Sn, Sb or Ge. It had no learned potential, hops or settling, so how fast its form arises is unknown, and charge 0 wasn't started from it. A formation energy has the Fermi level at the conduction edge, counts O from ½O₂ and H from ½H₂ at rest, and has Kumagai and Oba's correction for a charge's images. A level (q/q′) is the Fermi level at which those charges tie. Levels are counted from the same method's conduction edge in the perfect cell, with its atoms at rest, so a negative one is in the gap and a positive one in the band. That edge is at Γ, from a 2×2×2 mesh. Electrons that spread over more than a quarter of the atoms are the band's, and give no value. Atoms' shares and charges, lengths and harmonic wavenumbers are r²SCAN's. A free energy adds the ideal gas and three modes for each atom that comes or goes, and no other change in the film's vibrations or edges. To see whether the glass itself had relaxed, each full shell's form was undone, with any missing O put back in the best of up to 25 holes. A form one hop away wasn't, and may include such a gain. It's the end of one of the lowest few hops, and others may end lower. A metal counts as bonded to O and to H within 2.65 and 2.45 Å for In and 2.6 and 2.35 Å for Sn. A bond to O is broken or made if it passes that by 0.15 Å on both sides. Coordinates are in Å from the O, the vacant site, the H or the middle of two H.", "film's_making": "The film is modelled by 6 cubic and periodic cells of 153 atoms, with no surface and no hydrogen of their own. They're fully oxidised (In at +3, Sn at +4), so no cation dopes them, and they have no carriers. A learned potential cooled each from a melt, at 30 K/ps from 1,900 to 700 K, at no pressure. Its cations began mixed at random, and cells so small can't show whether they would separate. 6 more of this film's cells were dropped for beginning to crystallise. r²SCAN relaxed the cells to zero pressure, though a cube keeps a shear stress, mostly of 1 to 2 GPa, and aged them: it put a vacancy (neutral, and +2) or a proton at each O, or a hydride beside each metal atom, relaxed, undid that and relaxed again, and kept forms that were over 0.04 eV lower with no O–O or metal–metal bond. A wider search can still find lower ones. A sputtered or ALD film isn't made so, and its structure may differ.", "known_errors": "A random sample of defects was repeated, across some tens of amorphous oxides of In or Sn with various other cations. At the same structures, 34 r²SCAN levels differed in VASP by 0.03 eV, and 70 formation energies by 0.05 (root mean squares; 2 and 4% of the gap). From each method's conduction edge, 136 levels lay on average 0.53 eV higher in r²SCAN than in the RPA with G₀W₀'s edge, and 0.38 higher in HSE06 (20 and 14% of G₀W₀'s gap). DD-PBE0's and HISS's differed from the RPA's by 2 and 4% of it (root mean squares), though their gaps are 19 and 23% wider. None of those was a one-electron level, or that of a hydroxyl's own search. At 16 sites in ten oxides with other cations than In, Ga and Zn, about 50% more starts were added to r²SCAN's search for a hydroxyl at −1. Fourteen kept their energy within 0.05 eV. One came out 0.09 eV higher, and one 0.74 lower, which lowers its level by about a third of r²SCAN's gap. The following tests are of the same methods in amorphous In–Ga–Zn oxides. At 34 sites r²SCAN's search was repeated with twice the effort and another seed. Of their 60 forms, 49 kept their energy within 0.05 eV. Seven came out lower, by up to 0.4 eV (about 30% of r²SCAN's gap), and four higher, by up to 0.75. Forms in five compositions were relaxed again in cells eight times as large, in r²SCAN at the lower cutoff and with no new search. Some bare vacancies then gave their electrons to the band, and fell by 0.4 to 1.5 eV (30% of r²SCAN's gap or more), so the small cell can hold forms that a film wouldn't. They were all three neutral ones whose filled level lay within 0.3 eV of the conduction edge, three of 13 from there to 0.7, and seven of nine at +1 within 0.6, but none of 13 deeper forms. With electrons kept at the defect, 39 levels moved by 0.05 eV (root mean square; 4% of that gap), and 81 formation energies by 0.06, but 20 others, in which more than five atoms move over 0.5 Å, by 0.18 (15%). Those tests were made before the hydroxyl was searched at −1. With about twice the starts its energy stayed within 0.05 eV at 17 of 24 sites, fell at six, by up to 0.3 eV (about 25% of r²SCAN's gap), and rose at one, by 0.4. A site then also starts from the whole cell's other minima, which lowered about one in eight, by a median of 0.3 eV and up to 1.2. Others may be missed by as much. In cells eight times as large, 20 forms with two electrons trapped beside one H were relaxed again too. Five of the nine whose filled level lay over r²SCAN's conduction edge or within 0.3 eV of it gave them to the band, but none of 11 deeper ones. With their electrons kept, their levels moved by 0.05 eV (root mean square; 3% of r²SCAN's gap). With the hydroxyl, 13 r²SCAN levels differed in VASP by 0.02 eV (2% of the gap), and 11 lay on average 0.57 eV over the RPA's, HSE06's 0.36 over, DD-PBE0's 0.04 under and HISS's 0.06 over (19, 12, 1 and 2% of G₀W₀'s gap). The correction for images puts its whole charge at the H, which by a model of two point charges lowers its level by about 0.02 eV.", "lab_check": "Nothing that this method gives for defects in this film has been checked against measurements. Against six measured amorphous oxides with Sn or Mg, HSE06's gaps were on average 31% too narrow, and HISS's and DD-PBE0's 12 and 15% off (root mean squares). What follows is of the same method in oxides of In, Ga and Zn alone. We found no measured thermodynamic level or formation energy of this defect in an amorphous film, so those and their trends with composition are unchecked. r²SCAN and HSE06 make H a shallow donor in crystalline ZnO, In₂O₃ and β-Ga₂O₃, as H or muonium is observed to be, while DD-PBE0 and HISS put its (+1/−1) level 0.3 eV under β-Ga₂O₃'s conduction edge. In dense amorphous InGaZnO₄ each method makes the lowest H⁺ stabler than the lowest H⁻ up to the conduction edge, in all eight cells, and in HSE06 no neutral atom was stable at any of 58 sites, as measured carriers and muons imply. A hydroxyl beside two trapped electrons, which was searched after that check, is stabler than the cell's lowest H⁺ at the edge in one of them in DD-PBE0 and HISS, and in none in r²SCAN or HSE06. With no bar set, H⁻'s filled level there (at the 50 or so sites where it stood out from the valence band) was on average 27% shallower in HSE06 than a measured state that grows with H but may be OH's, and 3 to 6% deeper in HISS and DD-PBE0. Five of hydrogen's harmonic wavenumbers in crystalline ZnO and In₂O₃ were 5.3% from measured ones in r²SCAN (root mean square, with the stretches' anharmonicity taken out), which just misses our bar of 5%. HSE06's gap of amorphous InGaZnO₄ is 21% under measured ones, and DD-PBE0's and HISS's are 8 to 9% over.", "cell": {"atoms": "In54 Sn6 O93", "side_Å": 12.55, "film's_density_g/cm³": 6.94}, "site": "cell 5, site 123, an O that was chosen at random, apart from its cell's others", "cell's_gap_eV": {"r²SCAN": 1.13, "HSE06": 2.03, "DD-PBE0": 2.64, "HISS": 2.96, "HSE06, relaxed": 2.07}, "calculated_static_permittivity_in_the_correction": 17.5, "charges": [{"charge": "+1", "starting_structures": "54, of which 7 went to another place or bonding", "hydrogen_is": "a hydroxyl", "hydrogen": [{"nearest_O_Å": 1.022, "next_O_Å": 1.47, "between_those_O_Å": 2.48, "nearest_O's_metals": "In at 2.18 Å (6 O), In at 2.19 Å (6 O), In at 2.21 Å (6 O)", "Bader_charge_e": 0.61}], "from_the_chosen_site_Å": 2.78, "film's_change": {"furthest_move": "O by 0.20 Å"}, "atoms_within_3.5_Å_xyz": "H 0.00 0.00 0.00; O 0.81 0.62 0.06; O -1.11 -0.91 -0.29; In -2.12 0.85 -1.00; In 1.97 -0.66 1.38; Sn 0.35 -1.87 -1.62; In 0.22 2.46 1.10; O 2.11 -1.65 -0.53; In 1.70 1.21 -1.88; O -0.90 1.14 2.41; O 0.40 -0.23 -2.82; In -1.46 -1.01 2.39; O 0.56 -1.80 2.40; O -1.78 2.64 0.13; O 0.99 3.10 -0.78; O 1.93 1.41 2.38", "H's_wavenumbers_cm⁻¹": [2526, 1238, 1162], "formation_energy_eV": {"r²SCAN": -1.13, "HSE06": -1.08, "DD-PBE0": -0.8, "HISS": -0.76, "HSE06, relaxed": -1.04}, "of_which_the_images'_correction_in_r²SCAN_eV": 0.09, "to_add_for_a_free_energy_eV": {"for its H, against 0.05 bar of H₂": {"100 °C": 0.42, "250 °C": 0.55}}}, {"charge": "0", "searched_without": "any start from the hydroxyl beside trapped electrons, which with one electron may be a form too, and the lowest", "starting_structures": "2, of which 1 gave electrons to the conduction band", "hydrogen_is": "H on metal", "hydrogen": [{"nearest_O_Å": 2.256, "its_metals": "In at 2.15 Å (5 O), In at 2.19 Å (6 O)", "Bader_charge_e": -0.08}], "from_the_chosen_site_Å": 2.9, "film's_change": {"furthest_move": "O by 0.04 Å"}, "formation_energy_eV": {"r²SCAN": 2.35, "HSE06": 2.53, "DD-PBE0": 2.52, "HISS": 2.59, "HSE06, relaxed": 2.53}}, {"charge": "−1", "searched_as": "H⁻ on metal", "starting_structures": "45, of which 19 gave electrons to the conduction band and 5 went to another place or bonding", "hydrogen_is": "H on metal", "hydrogen": [{"nearest_O_Å": 2.478, "its_metals": "In at 1.85 Å (5 O), In at 1.86 Å (5 O)", "Bader_charge_e": -0.47}], "from_the_chosen_site_Å": 2.58, "film's_change": {"furthest_move": "In by 0.24 Å"}, "atoms_within_3.5_Å_xyz": "H 0.00 0.00 0.00; In -1.72 -0.06 0.69; In 1.55 0.67 -0.79; O -0.59 -0.99 2.20; O 1.40 1.67 1.22; O -2.06 0.27 -1.43; O 2.31 -0.94 0.43; O -1.37 -2.12 -0.45; O 1.09 -0.73 -2.34; O 0.09 2.21 -1.52; In 1.51 -0.40 2.34; In -0.94 -1.30 -2.39; O -1.39 2.04 1.53; In -0.08 3.19 0.39; In -0.38 -3.03 1.20", "H's_wavenumbers_cm⁻¹": [1795, 821, 715], "highest_filled_Kohn–Sham_level_with_over_8%_on_H,_where_near_or_over_the_valence_edge_eV": {"r²SCAN": -0.5, "HSE06": -1.2, "DD-PBE0": -1.81, "HISS": -1.97, "HSE06, relaxed": -1.29}, "formation_energy_eV": {"r²SCAN": 2.08, "HSE06": 1.98, "DD-PBE0": 1.71, "HISS": 1.54, "HSE06, relaxed": 1.93}, "of_which_the_images'_correction_in_r²SCAN_eV": 0.08, "to_add_for_a_free_energy_eV": {"for its H, against 0.05 bar of H₂": {"100 °C": 0.32, "250 °C": 0.44}}}, {"charge": "−1", "searched_as": "a hydroxyl beside two trapped electrons", "starting_structures": "103, of which 85 gave electrons to the conduction band, 4 trapped their charge elsewhere in the film and 2 went to another place or bonding", "hydrogen_is": "a hydroxyl", "hydrogen": [{"nearest_O_Å": 1.038, "next_O_Å": 1.38, "between_those_O_Å": 2.4, "nearest_O's_metals": "In at 2.05 Å (4 O), In at 2.24 Å (6 O), In at 2.25 Å (6 O)", "Bader_charge_e": 0.62}], "trapped_electrons": {"of_the_highest_filled_level": "In with 4 O has 17% (and gains 0.55 e), In with 4 O has 15% (and gains 0.54 e)", "closest_of_those_metals": "In–In at 2.72 Å, against 3.41 in the perfect film"}, "from_the_chosen_site_Å": 3.27, "film's_change": {"furthest_move": "O by 3.15 Å", "move_over_0.5_Å": "3 O and 1 In", "bonds_broken": "6 In–O", "bonds_made": "5 In–O"}, "atoms_within_3.5_Å_xyz": "H 0.00 0.00 0.00; O 0.09 0.92 -0.47; O -0.35 -1.27 0.41; In -1.93 1.05 -0.75; Sn 0.99 -1.99 -1.14; O 2.35 1.04 0.65; In 0.66 2.35 1.17; In 2.10 1.08 -1.46; O 1.12 -0.52 -2.52; O -0.23 1.12 2.71; In -0.76 -1.09 2.68; O -1.46 2.82 0.54; O 2.75 -1.70 -0.08; O -2.97 0.64 1.11; In 2.62 -0.68 1.84; O -0.80 -2.66 -2.01; In -1.61 -3.04 0.03", "H's_wavenumbers_cm⁻¹": [2302, 1279, 1123], "trapped_electrons'_Kohn–Sham_level_eV": {"r²SCAN": -0.28, "HSE06": -0.84, "DD-PBE0": -1.44, "HISS": -1.45, "HSE06, relaxed": -0.9}, "formation_energy_eV": {"r²SCAN": 2.67, "HSE06": 2.32, "DD-PBE0": 2.06, "HISS": 1.86, "HSE06, relaxed": 2.28}, "of_which_the_images'_correction_in_r²SCAN_eV": 0.08, "to_add_for_a_free_energy_eV": {"for its H, against 0.05 bar of H₂": {"100 °C": 0.41}}, "relaxed_at_+1,_in_r²SCAN_at_the_lower_cutoff": {"over_the_form_given_at_+1_eV": 2.24, "film's_furthest_atom_from_its_first_place_Å": 2.51}}], "level_(+1/−1)_from_the_conduction_edge_eV": {"r²SCAN": 1.6, "HSE06": 1.53, "DD-PBE0": 1.26, "HISS": 1.15, "HSE06, relaxed": 1.49}, "that_level_with_each_form_at_−1_eV": {"searched as H⁻ on metal": {"r²SCAN": 1.6, "HSE06": 1.53, "DD-PBE0": 1.26, "HISS": 1.15, "HSE06, relaxed": 1.49}, "searched as a hydroxyl beside two trapped electrons": {"r²SCAN": 1.9, "HSE06": 1.7, "DD-PBE0": 1.43, "HISS": 1.31, "HSE06, relaxed": 1.66}}, "stable_charge_at_the_conduction_edge,_before_any_hop": {"r²SCAN": "+1", "HSE06": "+1", "DD-PBE0": "+1", "HISS": "+1", "HSE06, relaxed": "+1"}, "those_methods_agree_on_it": true, "notes": ["In the second form at −1, in r²SCAN, the highest filled level lies over the conduction edge or within 0.3 eV of it, so in a larger cell the band may take its electrons.", "In the second form at −1, the film doesn't go back once the defect is undone, but in r²SCAN stays 1.62 eV over where it began."], "note_on_the_runs": "A run of rough relaxations has up to four, with the time of all and the steps of the longest.", "run_times": ["rough r²SCAN relaxations of a search, in our DFT code, 60 runs (153 to 154 atoms): 58 to 2,600 s each on 4 vCPUs (AMD EPYC, Intel Xeon).", "relaxations with a learned potential, and not DFT, 2 runs (154 atoms): 6 s each on one shared H100.", "r²SCAN relaxation and single point, in our DFT code, 6 runs (153 to 154 atoms): 169 to 523 s each on 8 vCPUs (AMD EPYC, Intel Xeon).", "single points in HSE06, DD-PBE0, HISS, with the search for lower states, in our DFT code, 2 runs (154 atoms): 767 to 1,636 s each on 16 vCPUs (AMD EPYC).", "HSE06 relaxation and single point, in our DFT code, 5 runs (153 to 154 atoms): 22 to 37 s each on one H100.", "r²SCAN force constants by finite differences, in our DFT code, 3 runs (154 atoms): 418 to 1,343 s each on 8 vCPUs (Intel Xeon).", "single points in HSE06, DD-PBE0, HISS, with the search for lower states, in our DFT code, 3 runs (153 to 154 atoms): 36 to 47 s each on one H100.", "the molecule H₂ in each method, in our DFT code (2 atoms): 97 s on 8 vCPUs (AMD EPYC).", "single points in r²SCAN, HSE06, DD-PBE0, HISS, with the search for lower states, in our DFT code (153 atoms): 2,232 s on 32 vCPUs (AMD EPYC).", "single points in HSE06, with the search for lower states, in our DFT code (153 atoms): 894 s on 32 vCPUs (AMD EPYC)."]}